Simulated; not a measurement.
{"formula": "ZnSiP2", "space_group": "I-42d", "property": "self-trapping of a carrier as a small polaron", "of": {"carrier": "hole"}, "method": {"name": "r²SCAN supercell at one k-point, searched from several distortions in PBEsol, with the carrier's self-interaction avoided by taking its energy from an orbital of the distorted, neutral cell and its forces from a run with a twentieth of it", "program": "VASP 6.6.1, with our DFT code for the permittivities", "known_error": "In 34 cases in oxides and halides, of which only three were free holes, it agreed with measurement on whether a carrier traps itself."}, "notes": ["A starting distortion around a single atom was calculated for P and Zn, and for no other element. The valence-band top is mixed with Zn's 3d levels, which r²SCAN puts too high. That favours a free hole, so a hole that would trap itself may have been missed.", "The remaining notes are on the crystal's structure and ground state.", "The gap in r²SCAN is typically 20 to 30% too narrow, by our tests."], "values": {"trapping_energy_eV": 0.0}, "structure": {"cell": {"a": 5.378, "c": 10.466}, "sites": [["Zn", "4a", 0, 0, 0], ["Si", "4b", 0, 0, 0.5], ["P", "8d", 0.2668, 0.25, 0.125]], "relaxed_in": "r²SCAN", "starting_structure": "a calculated one from the Open Quantum Materials Database"}, "ground_state": {"method": "r²SCAN", "program": "our DFT code", "energy_above_hull_meV_per_atom": 0, "magnetic_order": "none"}, "notes_on_the_results": {"notes": ["The supercell has 48 atoms, and its images lie 10.0 Å apart. In that cell, at one mean-value k-point, away from Γ, VASP relaxed two starting distortions with PBEsol, in which none bound the hole, and then the likeliest of them with r²SCAN. In r²SCAN, at that k-point, the undistorted cell's highest filled orbital is 72% on P, 20% on Zn and 7% on Si, counting only what lies within spheres about the atoms.", "No self-trapped hole was found. From the likeliest starting structure it spread too far to count as localised in both functionals, even when the forces that it exerts on the atoms were artificially increased. So the trapping energy is given as 0. A large polaron, wider than the cell, isn't ruled out."]}, "run_times": {"this_property": ["Our DFT code, r²SCAN single point (8 atoms, 75 k-points): 4 s on 4 vCPUs (AMD EPYC).", "Our DFT code, r²SCAN DFPT Γ-point phonons, permittivity and Born charges with their ground state (8 atoms, 5×5×5 k-mesh, further k-points of its own for the field's response): 18 s on 16 vCPUs (AMD EPYC)."]}}